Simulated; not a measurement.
{"formula": "CuAsTeO6", "space_group": "P-31c", "property": "magnetic ground state among collinear orders", "method": {"name": "r²SCAN+U (U = 3 eV on Cu)", "program": "dft", "known_error": "It can choose the wrong order, or give one to a crystal that really has none, and on three antiferromagnets of divalent Cu in our tests, r²SCAN with a U made the strongest coupling 1.3 to 1.9 times the measured one. Its competing phases and elements may have used any of our builds. Put on one zero, their energies agreed within 0.13 meV per atom in nine of ten, but about one magnetic run in fifty ended in another state."}, "notes": ["The values leave out spin–orbit coupling."], "caution": "Some of these results are doubtful; see the notes after them.", "structure": {"cell": {"a": 4.997, "c": 9.517}, "sites": [["Cu", "2b", 0, 0, 0], ["As", "2c", "1/3", "2/3", 0.25], ["Te", "2d", "2/3", "1/3", 0.25], ["O", "12i", 0.0139, 0.376, 0.1401]], "relaxed_in": "r²SCAN+U (U = 3 eV on Cu)", "starting_structure": "a calculated one from the Alexandria database"}, "values": {"magnetic_order": "none", "kind_of_order_is_decided_in_this_method": true, "net_moment_μB_per_formula_unit": 0.0}, "ground_state": {"method": "r²SCAN+U", "program": "dft", "energy_above_hull_meV_per_atom": 91}, "notes_on_the_results": {"notes": ["No lower state came from starting with parallel spins.", "The crystal comes out as a metal with its U, which suits insulators: a U favours moments, and an order of charges or orbitals that would open a gap can be missed."]}}